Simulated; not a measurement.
{"formula": "K2AgIn3F12", "space_group": "R-3m", "property": "band gap", "method": {"name": "HSE06, without phonons or spin–orbit coupling, but for the values that name the coupling", "program": "dft"}, "notes": ["The change that spin–orbit coupling makes to the gap is from HSE06 made self-consistent with it."], "values": {"band_gap_eV": 4.41, "gap_type": "direct", "valence_top_at": "Γ", "conduction_bottom_at": "Γ", "least_direct_gap_eV": 4.41, "band_gap_with_spin_orbit_eV": 4.25, "least_direct_gap_with_spin_orbit_eV": 4.25}, "structure": {"cell": {"a": 7.941, "c": 17.181}, "sites": [["K", "6c", 0, 0, 0.3723], ["Ag", "3a", 0, 0, 0], ["In", "9d", 0.5, 0, 0.5], ["F", "18h", 0.1306, 0.8694, 0.157], ["F", "18h", 0.1554, 0.8446, 0.716]], "relaxed_in": "r²SCAN", "starting_structure": "a calculated one from the Alexandria database"}, "ground_state": {"method": "r²SCAN", "program": "dft", "energy_above_hull_meV_per_atom": 63, "band_gap_eV": 2.95, "magnetic_order": "none"}, "notes_on_the_results": {"on_the_method": {"known_error": "In our tests on ten ionic halides to which it gave 4 to 6 eV, HSE06 was 1.1 to 2.6 eV narrower than the measured band gap."}}, "run_times": {"this_property": ["HSE06 single point with band energies (18 atoms, 3×3×3 k-mesh, bands at 3 k-points): 18 s on 16 vCPUs (Intel Xeon).", "r²SCAN+SOC single point with band energies (18 atoms, 3×3×3 k-mesh, with a search for the band edges over many further k-points): 8 s on 16 vCPUs (Intel Xeon).", "HSE06+SOC single point (18 atoms, 3×3×3 k-mesh): 1.7 min on 16 vCPUs (Intel Xeon).", "Together these used 34 vCPU-minutes."]}}